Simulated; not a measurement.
{"material": "amorphous SiO₂/largely crystalline HfO₂ with an oxide layer of 75% Mo and 25% Tc", "family": "dipole layers between amorphous silica and largely crystalline hafnia", "design": {"dopant": "Tc", "codopant": "Mo", "share": 75}, "added_cations_1e14_per_cm2": {"Mo": 5.44, "Tc": 1.81}, "method": "Learned potentials made this structure. NEP89 quenched the two films, and PET-MAD relaxed them, and then, with every mass set to 25 u, melted the middle of the stack at 5000 K, held it at 3200 K for 4.5 ps, cooled it to 1400 K in 9 ps and then to 100 K, and relaxed it. r²SCAN at 500 eV (PAW, Γ point, dipole correction) then relaxed it for up to 12 steps, towards 0.12 eV/Å. Atoms tagged 0 stayed where the potentials put them, and those tagged 2 moved as one body. The undoped stacks' and crystalline oxides' values were calculated beforehand in the DFT code, with the same PAW files. A threshold shift is the vacuum step of a blank, which is the same stack with a layer of HfO₂, less this stack's. In trials with Tc alone, no chain of bonds joined the silica to the hafnia in 8 of 11 cells. The shift of such a cell is that of two separate faces with the oxide between them, and not of a bonded gate stack.", "check_against_measurements": "This method missed its check: for six elements, differences between mean shifts were 0.32 V off, where 0.25 was allowed and predicting no change gives 0.44. That supports a large change's direction, and not its size. The other quantities are unchecked. No measured shift was compared for Mo. No measured shift was compared for Tc.", "limits": "There is no silicon channel, gate metal or fixed charge, and the layer was put at the interface by hand. The potentials have no explicit long-range electrostatics. PET-MAD's energies favour large dipoles more than r²SCAN's do, so it probably exaggerates differences between layers. The slab's free faces can set its gap. The melt's height is fixed by an assumed volume for each oxide, which the added thickness mostly repeats.", "note": "This is one small glass. Its step scatters from glass to glass by 0.6 to 1.2 V, depending on the layer, so only the mean of many is a prediction. A state's shares are as the DFT code divides it among the atoms, and another division would give other shares.", "zero_of_the_shifts": "The blank only adds HfO₂ to HfO₂, which should shift nothing, yet its vacuum step lies 0.26 ± 0.05 V from that of the stack with no layer, for an unknown cause. So the zero of these shifts is unsure by about that much, and those from the blank were mostly more negative than the measured ones.", "r2SCAN": {"vacuum_step_hafnia_less_silica_eV": -1.093, "slab_gap_eV": 1.009, "highest_filled_state_shares": {"O": 0.95, "Si": 0.0, "Hf": 0.04, "Mo": 0.01, "Tc": 0.0}, "lowest_empty_state_shares": {"O": 0.47, "Si": 0.0, "Hf": 0.03, "Mo": 0.01, "Tc": 0.49}, "threshold_shift_V": -0.277, "largest_force_left_eV_per_angstrom": 0.107, "dopants": {"Mo": {"effective_coordination_number": 4.1, "oxygen_bond_angstrom": 1.808, "share_of_its_oxygens_on_Si": 0.26, "share_of_its_oxygens_on_Hf": 0.56}, "Tc": {"effective_coordination_number": 4.09, "oxygen_bond_angstrom": 1.742, "share_of_its_oxygens_on_Si": 0.11, "share_of_its_oxygens_on_Hf": 0.44}}, "Si_O_Si_bridges": 44, "oxygens_on_one_Si": 8, "O_O_bonds": 0}, "structure_from_the_learned_potentials": {"cell_angstrom": [10.5, 10.5, 31.0], "elements": "O O Si O O O O Si Si O O Si O O O Si O O Si Si Si O O Si O O O Si O O Si Si O O O O O Si Si O O O Si Si O O Si O O Si O O O O O O O O O Si O Si Si O O O O Si Si O O Si Hf O O O Hf Hf O O O Hf O Hf O Hf Hf O O Hf Hf O O O O Hf O O O O Hf Hf O Hf Hf O O O O O O O O O Hf Hf Hf Hf O O O O O Hf O O Hf O O O O Hf O O O Hf Hf O O O Hf O O O O O O O O Mo Tc O O O O O Mo O Mo O O O O O Mo Tc O O Mo O O O O Mo O O O", "tags": "100010111010110001101101111100110011101101010001000101011110010100001000112212121111212222222122211212122112112211121222122111111112122211221221111111111111111111111111111111111", "positions_angstrom": [[1.414, 3.86, 10.988], [0.514, 7.755, 7.932], [7.578, 5.099, 5.971], [5.448, 2.96, 7.325], [1.717, 9.463, 12.172], [6.96, 9.418, 5.754], [10.467, 7.576, 13.586], [10.367, 4.561, 10.936], [2.727, 0.513, 9.404], [1.35, 4.02, 5.386], [0.595, 10.009, 14.39], [0.034, 3.964, 6.371], [1.399, 1.362, 9.839], [6.891, 10.2, 12.785], [3.249, 5.728, 5.617], [6.077, 6.374, 8.225], [7.47, 6.648, 5.397], [10.074, 5.732, 9.819], [0.779, 2.328, 10.995], [3.808, 7.034, 6.381], [6.075, 2.976, 10.563], [9.771, 3.009, 10.728], [5.039, 7.69, 5.552], [0.601, 10.436, 12.817], [1.76, 6.36, 12.115], [0.889, 1.483, 12.388], [7.272, 2.241, 9.748], [5.592, 5.694, 11.166], [6.71, 7.757, 7.658], [0.316, 5.029, 7.562], [7.85, 0.823, 9.157], [3.212, 9.239, 11.626], [4.504, 6.445, 7.755], [2.979, 3.756, 7.458], [9.16, 8.676, 15.563], [5.785, 6.682, 12.436], [10.003, 5.188, 12.386], [4.164, 3.02, 8.282], [0.576, 6.107, 13.212], [9.622, 10.138, 12.235], [4.05, 3.232, 5.134], [2.001, 6.161, 9.355], [5.555, 2.891, 5.719], [0.167, 8.519, 14.883], [9.461, 0.794, 8.565], [3.743, 1.508, 8.69], [9.966, 0.881, 7.035], [6.353, 8.225, 14.635], [0.534, 10.145, 6.723], [2.902, 4.169, 5.866], [2.411, 9.718, 8.462], [6.171, 6.361, 9.811], [6.595, 4.036, 5.206], [5.496, 1.939, 11.677], [0.008, 2.388, 6.759], [7.878, 10.219, 10.311], [7.78, 8.139, 11.994], [3.995, 5.481, 11.045], [3.259, 7.935, 10.697], [0.559, 6.25, 8.573], [9.084, 4.483, 5.805], [8.141, 9.721, 11.812], [1.488, 8.949, 7.376], [4.862, 3.554, 9.632], [8.576, 0.774, 6.225], [6.12, 1.372, 5.544], [6.996, 5.216, 7.506], [7.029, 0.372, 6.48], [2.709, 6.414, 10.804], [2.605, 8.134, 6.491], [6.599, 0.377, 8.104], [6.583, 7.89, 6.033], [9.448, 4.668, 18.597], [7.734, 7.293, 20.393], [6.531, 5.572, 25.858], [1.612, 0.324, 24.052], [4.301, 3.875, 21.766], [2.723, 9.071, 24.334], [8.183, 5.447, 22.035], [9.389, 3.822, 23.853], [5.872, 3.926, 20.337], [9.942, 0.307, 21.641], [7.454, 5.267, 18.857], [9.635, 3.758, 21.752], [4.089, 2.074, 25.822], [9.453, 7.094, 21.637], [0.137, 0.321, 25.439], [4.142, 0.325, 23.858], [9.338, 2.074, 25.813], [2.726, 2.074, 24.343], [7.973, 5.571, 24.33], [9.336, 5.577, 25.809], [6.533, 9.067, 25.858], [0.344, 2.141, 21.883], [1.28, 2.072, 25.866], [5.388, 0.318, 25.443], [4.14, 3.821, 23.859], [3.654, 9.544, 19.82], [1.205, 2.39, 15.219], [6.859, 3.82, 24.051], [1.578, 5.524, 20.444], [5.386, 7.319, 25.436], [0.973, 5.478, 14.634], [5.387, 3.82, 25.444], [7.975, 2.071, 24.336], [10.098, 6.262, 19.883], [2.972, 5.59, 22.176], [1.61, 3.822, 24.053], [8.253, 2.162, 22.282], [5.694, 8.614, 21.815], [9.387, 7.321, 23.847], [6.859, 0.32, 24.049], [2.456, 7.392, 20.451], [1.145, 7.787, 15.969], [6.893, 2.16, 20.787], [0.134, 3.822, 25.442], [8.915, 1.014, 18.457], [2.723, 5.574, 24.336], [1.279, 5.574, 25.86], [9.391, 0.326, 23.851], [5.831, 0.358, 20.763], [4.137, 7.319, 23.852], [6.532, 2.068, 25.862], [4.049, 0.456, 21.74], [3.97, 3.649, 13.434], [9.377, 6.472, 17.387], [7.063, 9.222, 20.563], [6.685, 1.54, 18.609], [0.427, 3.859, 19.892], [5.952, 9.41, 18.713], [8.631, 9.342, 18.383], [0.134, 7.321, 25.434], [3.108, 9.08, 22.288], [1.606, 7.322, 24.042], [4.09, 9.07, 25.809], [7.973, 9.071, 24.328], [1.769, 2.212, 20.161], [2.935, 2.171, 22.151], [6.857, 7.321, 24.041], [1.281, 9.069, 25.858], [4.194, 7.353, 21.779], [9.338, 9.072, 25.804], [4.088, 5.574, 25.814], [3.869, 0.956, 13.848], [6.462, 4.33, 11.382], [4.374, 9.04, 12.754], [4.382, 0.531, 17.127], [0.424, 4.378, 16.973], [10.478, 1.052, 19.632], [8.516, 7.997, 17.146], [4.869, 2.234, 13.409], [3.542, 0.013, 10.703], [1.246, 9.138, 18.583], [2.909, 3.972, 20.238], [5.512, 5.665, 22.012], [6.912, 7.571, 17.044], [1.563, 5.954, 16.476], [8.476, 9.067, 22.139], [6.132, 8.432, 13.006], [3.162, 5.629, 16.138], [5.418, 2.217, 22.169], [1.838, 2.211, 18.024], [0.31, 8.867, 21.214], [1.69, 6.082, 18.271], [0.575, 2.38, 16.774], [1.925, 9.114, 20.084], [8.517, 3.343, 20.075], [0.32, 5.498, 22.084], [5.106, 0.491, 18.64], [1.844, 0.26, 20.975], [8.272, 0.437, 20.417], [10.203, 0.752, 16.881], [3.854, 1.481, 19.743], [6.535, 5.764, 20.319], [5.189, 6.717, 19.777], [6.132, 2.37, 14.508], [9.213, 2.851, 17.601]]}, "structure_after_r2SCAN": {"cell_angstrom": [10.5, 10.5, 31.0], "elements": "O O Si O O O O Si Si O O Si O O O Si O O Si Si Si O O Si O O O Si O O Si Si O O O O O Si Si O O O Si Si O O Si O O Si O O O O O O O O O Si O Si Si O O O O Si Si O O Si Hf O O O Hf Hf O O O Hf O Hf O Hf Hf O O Hf Hf O O O O Hf O O O O Hf Hf O Hf Hf O O O O O O O O O Hf Hf Hf Hf O O O O O Hf O O Hf O O O O Hf O O O Hf Hf O O O Hf O O O O O O O O Mo Tc O O O O O Mo O Mo O O O O O Mo Tc O O Mo O O O O Mo O O O", "tags": "100010111010110001101101111100110011101101010001000101011110010100001000112212121111212222222122211212122112112211121222122111111112122211221221111111111111111111111111111111111", "positions_angstrom": [[1.432, 3.882, 10.963], [0.514, 7.755, 7.932], [7.578, 5.099, 5.971], [5.448, 2.96, 7.325], [1.784, 9.487, 12.192], [6.96, 9.418, 5.754], [10.457, 7.642, 13.555], [10.386, 4.582, 10.946], [2.73, 0.514, 9.398], [1.35, 4.02, 5.386], [0.564, 10.111, 14.333], [0.034, 3.964, 6.371], [1.398, 1.369, 9.817], [7.009, 10.159, 12.822], [3.249, 5.728, 5.617], [6.077, 6.374, 8.225], [7.47, 6.648, 5.397], [10.086, 5.748, 9.829], [0.79, 2.355, 10.96], [3.808, 7.034, 6.381], [6.087, 2.977, 10.56], [9.78, 3.038, 10.728], [5.039, 7.69, 5.552], [0.631, 10.47, 12.752], [1.765, 6.412, 12.083], [0.907, 1.521, 12.353], [7.286, 2.251, 9.742], [5.605, 5.7, 11.166], [6.71, 7.757, 7.658], [0.316, 5.029, 7.562], [7.847, 0.823, 9.153], [3.266, 9.256, 11.618], [4.504, 6.445, 7.755], [2.979, 3.756, 7.458], [9.132, 8.82, 15.492], [5.814, 6.685, 12.432], [10.046, 5.206, 12.406], [4.164, 3.02, 8.282], [0.597, 6.179, 13.198], [9.695, 10.112, 12.1], [4.05, 3.232, 5.134], [2.011, 6.176, 9.34], [5.555, 2.891, 5.719], [0.138, 8.628, 14.826], [9.461, 0.794, 8.565], [3.743, 1.508, 8.69], [9.966, 0.881, 7.035], [6.375, 8.162, 14.639], [0.534, 10.145, 6.723], [2.902, 4.169, 5.866], [2.411, 9.718, 8.462], [6.182, 6.356, 9.808], [6.595, 4.036, 5.206], [5.53, 1.934, 11.69], [0.008, 2.388, 6.759], [7.848, 10.216, 10.299], [7.816, 8.113, 11.938], [4.006, 5.499, 11.042], [3.296, 7.956, 10.681], [0.559, 6.25, 8.573], [9.084, 4.483, 5.805], [8.189, 9.684, 11.772], [1.488, 8.949, 7.376], [4.862, 3.543, 9.638], [8.576, 0.774, 6.225], [6.12, 1.372, 5.544], [6.996, 5.216, 7.506], [7.029, 0.372, 6.48], [2.729, 6.442, 10.783], [2.605, 8.134, 6.491], [6.599, 0.377, 8.104], [6.583, 7.89, 6.033], [9.505, 4.919, 18.562], [7.797, 7.58, 20.39], [6.637, 5.872, 25.818], [1.718, 0.624, 24.012], [4.392, 4.167, 21.731], [2.829, 9.371, 24.294], [8.289, 5.748, 22.028], [9.494, 4.122, 23.814], [5.944, 4.209, 20.305], [9.975, 0.643, 21.611], [7.51, 5.556, 18.801], [9.75, 4.071, 21.731], [4.194, 2.374, 25.783], [9.535, 7.396, 21.595], [0.242, 0.62, 25.4], [4.248, 0.624, 23.818], [9.443, 2.373, 25.774], [2.832, 2.373, 24.303], [8.078, 5.871, 24.291], [9.441, 5.876, 25.77], [6.638, 9.367, 25.819], [0.446, 2.443, 21.846], [1.385, 2.372, 25.826], [5.493, 0.618, 25.403], [4.245, 4.121, 23.819], [3.663, 9.869, 19.611], [1.299, 2.615, 15.202], [6.964, 4.119, 24.012], [1.663, 5.803, 20.376], [5.492, 7.619, 25.397], [1.039, 5.612, 14.632], [5.492, 4.12, 25.404], [8.08, 2.371, 24.296], [10.142, 6.531, 19.845], [3.076, 5.873, 22.132], [1.715, 4.122, 24.013], [8.383, 2.397, 22.23], [5.748, 8.922, 21.746], [9.492, 7.62, 23.807], [6.965, 0.62, 24.009], [2.566, 7.671, 20.406], [1.14, 7.96, 15.925], [6.992, 2.46, 20.75], [0.24, 4.121, 25.402], [9.004, 1.228, 18.394], [2.828, 5.873, 24.297], [1.384, 5.874, 25.82], [9.496, 0.625, 23.812], [5.909, 0.658, 20.709], [4.243, 7.619, 23.813], [6.637, 2.368, 25.823], [4.159, 0.77, 21.716], [4.126, 3.698, 13.488], [9.434, 6.677, 17.329], [7.129, 9.512, 20.503], [6.786, 1.862, 18.567], [0.511, 4.145, 19.851], [6.04, 9.728, 18.657], [8.697, 9.557, 18.334], [0.24, 7.621, 25.394], [3.192, 9.376, 22.194], [1.711, 7.622, 24.002], [4.195, 9.369, 25.769], [8.078, 9.37, 24.289], [1.848, 2.5, 20.103], [3.051, 2.472, 22.119], [6.962, 7.621, 24.001], [1.386, 9.368, 25.819], [4.292, 7.616, 21.747], [9.444, 9.372, 25.764], [4.193, 5.874, 25.774], [3.844, 1.006, 13.828], [6.465, 4.33, 11.381], [4.44, 9.064, 12.73], [4.537, 0.9, 17.051], [0.505, 4.593, 16.96], [10.539, 1.352, 19.607], [8.543, 8.194, 17.119], [4.929, 2.226, 13.43], [3.563, 0.031, 10.69], [1.224, 9.363, 18.649], [2.992, 4.253, 20.204], [5.628, 5.958, 21.99], [6.939, 7.764, 17.077], [1.631, 6.168, 16.44], [8.546, 9.384, 22.091], [6.18, 8.423, 13.013], [3.238, 5.916, 16.096], [5.529, 2.504, 22.14], [1.939, 2.448, 17.992], [0.407, 9.176, 21.204], [1.758, 6.312, 18.242], [0.662, 2.622, 16.751], [2.031, 9.406, 20.094], [8.584, 3.704, 20.091], [0.426, 5.817, 22.035], [5.219, 0.824, 18.579], [1.95, 0.564, 20.939], [8.334, 0.72, 20.345], [10.311, 0.982, 16.852], [3.938, 1.753, 19.708], [6.628, 6.042, 20.285], [5.261, 6.985, 19.746], [6.197, 2.253, 14.533], [9.286, 3.078, 17.59]]}, "run_times": ["melt and quench of 2 cells with the learned potential PET-MAD, 64 runs (177 atoms): 2,484 to 8,202 s each on 4 vCPUs (AMD EPYC, Intel Xeon).", "r²SCAN relaxation, 128 runs (177 atoms): 149 to 1,150 s each on 16 vCPUs (AMD EPYC, Intel Xeon).", "HSE06 single point, 4 runs (177 atoms): 838 to 1,922 s each on 16 vCPUs (AMD EPYC, Intel Xeon)."]}